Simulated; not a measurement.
{"formula": "RbBF4", "space_group": "Pnma", "property": "relaxed structure and formation energy", "method": {"name": "r²SCAN", "program": "our DFT code", "known_error": "On oxides and halides in our tests, it missed measured formation enthalpies by 0.07 eV per atom and volumes by 1% on average."}, "notes": ["A learned potential took the relaxation's first steps, and DFT finished it. No distortion of lower symmetry was looked for, except any that an order of spins or orbitals brings, so the crystal may be unstable against one.", "The hull is built from a list of measured and predicted phases of these elements, in the same method. Most of those were relaxed by a learned potential and then loosely by DFT, which in a few left the potential's cell as it was.", "A label such as F1 counts that element's sites, in the structure's order.", "The formation energy is relative to bcc Rb, α-rhombohedral B and F₂ molecules.", "The gap of a halide in r²SCAN is typically 25 to 35% too narrow, by our tests."], "structure": {"cell": {"a": 9.087, "b": 5.516, "c": 7.246}, "sites": [["Rb", "4c", 0.1857, 0.25, 0.1602], ["B", "4c", 0.0618, 0.25, 0.6932], ["F", "4c", 0.1733, 0.25, 0.5599], ["F", "4c", 0.423, 0.25, 0.8886], ["F", "8d", 0.0771, 0.0428, 0.8056]], "relaxed_in": "r²SCAN", "before_relaxation": {"source": "a calculated one from the Materials Project", "space_group": "Pnma", "cell": {"a": 9.019, "b": 5.502, "c": 7.218}, "sites": [["Rb", "4c", 0.1854, 0.25, 0.1599], ["B", "4c", 0.0616, 0.25, 0.6926], ["F", "4c", 0.1746, 0.25, 0.5588], ["F", "4c", 0.4214, 0.25, 0.8902], ["F", "8d", 0.0767, 0.0418, 0.8059]]}}, "values": {"formation_energy_eV_per_atom": -3.255, "energy_above_hull_meV_per_atom": 0, "cohesive_energy_eV_per_atom": 5.0, "band_gap_eV": 8.95, "gap_is_direct": false, "least_direct_gap_eV": 8.98, "density_g_per_cm3": 3.15, "volume_Å3_per_atom": 15.13, "magnetic_order": "none", "dimensions_of_bonding": 3, "is_polar": false, "nearest_neighbours_Å": {"B–F": 1.39, "Rb–F": 2.89}, "neighbours": {"Rb": "12 F at 2.89 to 3.36 Å", "B": "4 F (1 at 1.39, 1 at 1.40 and 2 at 1.41 Å)", "F1": "1 B at 1.40 Å and 3 Rb (1 at 2.90 and 2 at 3.13 Å)", "F2": "1 B at 1.39 Å and 3 Rb (1 at 2.92 and 2 at 3.36 Å)", "F3": "1 B at 1.41 Å and 3 Rb (2 at 2.89 and 1 at 2.98 Å)"}, "shortest_distances_of_other_pairs_Å": {"Rb–B": 3.57}, "lowest_mixture_of_other_formulas": [{"formula": "BF3", "space_group": "P2_1/c", "share_of_atoms": 0.667, "formation_energy_eV_per_atom": -2.998, "structure_is_from": "the Materials Project"}, {"formula": "RbF", "space_group": "Fm-3m", "share_of_atoms": 0.333, "formation_energy_eV_per_atom": -2.87, "structure_is_from": "the Materials Project"}], "energy_above_that_mixture_meV_per_atom": -299}, "measured": ["Measured at an unlisted temperature: a = 9.108 Å, b = 5.636 Å and c = 7.296 Å (Clark and Lynton, Canadian Journal of Chemistry, 1969; COD 9012413). The relaxed volume is 3.0% smaller. Only the cell is compared, since that entry's coordinates are uncertain.", "Measured: formation enthalpy -1880 kJ/mol (298.15 K, National Bureau of Standards critical evaluation of thermochemical measurements).", "Measured: formation enthalpy -3.247 eV/atom.", "Measured: formation enthalpy -1880 kJ/mol, or -3.247 eV/atom (298.15 K, National Bureau of Standards critical evaluation of thermochemical measurements).", "Measured: volume 15.61 Å³/atom (diffraction)."], "notes_on_the_results": {"notes": ["Only estimates put some other structures of this formula higher, so one may still be lower. They rest partly on a stored DFT result in ABINIT's r²SCAN, shifted by a fit to the scale of our DFT code's r²SCAN, and partly on a structure that a learned potential relaxed, and DFT didn't. The nearest are in space groups Cmcm and P3_121, and are estimated to lie about 30 and 35 meV per atom higher.", "The relaxed crystal is itself among the listed phases, one from the Materials Project, and the Materials Project or the COD lists a sample in its space group.", "No moments survive from a start with parallel spins.", "The band gap is indirect, from a point near k = (0, 0, 0.33) to Γ. At their nearest, the two edges' k-points lie 0.29 Å⁻¹ apart. The least direct gap lies at Γ. Here k is in the reciprocal axes of the conventional cell."]}, "run_times": {"relaxation_and_ground_state": ["The learned potential PET-MAD, first guess at the structure, which DFT may not use (24 atoms): 11 s on 4 vCPUs (Intel Xeon).", "Our DFT code, r²SCAN single point (24 atoms, 36 k-points, spin-polarised): 54 s on 4 vCPUs (Intel Xeon 6975P-C).", "Our DFT code, r²SCAN single point (24 atoms, 120 k-points): 6 s on 16 vCPUs (AMD EPYC).", "Our DFT code, r²SCAN relaxation (24 atoms, 36 k-points, 6 steps): 43 s on 4 vCPUs (Intel Xeon 6975P-C).", "Our DFT code, r²SCAN single point with band energies (24 atoms, 36 k-points, bands at 55 k-points): 9 s on 16 vCPUs (AMD EPYC).", "Our DFT code, r²SCAN single point with band energies (24 atoms, 36 k-points, bands at 27 k-points): 17 s on 4 vCPUs (AMD EPYC).", "Together these used 12 vCPU-minutes."]}}